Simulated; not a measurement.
{"formula": "Rh7Al", "space_group": "Fm-3m", "property": "Bader charges", "method": {"name": "r²SCAN, with Bader's analysis of the density", "program": "our DFT code", "known_error": "In our tests on over 100 crystals, our DFT code's and VASP's mean charges of an element differed by 0.01 e in the median, and by about 0.3 e at most, in perchlorates, where our DFT code's match a calculation with all the electrons."}, "notes": ["Sites are numbered by element in the order of the structure's list, and are given only where an element's atoms differ by 0.05 e or more.", "A Bader charge is not an oxidation state: in a salt it's usually smaller, and in an alloy it also counts how the atoms share the space.", "Our own script averages the atoms' charges, and gives any maximum of the density on a bond between two like atoms of a non-metal or metalloid to those atoms.", "Electrons between the atoms, as in an electride, count as an atom's unless the density has a maximum there."], "structure": {"cell": {"a": 7.59}, "sites": [["Rh", "4a", 0, 0, 0], ["Rh", "24d", 0, 0.25, 0.25], ["Al", "4b", 0.5, 0.5, 0.5]], "relaxed_in": "r²SCAN", "starting_structure": "a calculated one from the Alexandria database"}, "values": {"mean_charges_e": {"Rh": -0.3, "Al": 2.08}, "charges_of_unlike_sites_e": {"Rh1": -0.02, "Rh2": -0.34}, "mean_basin_volumes_Å3": {"Rh": 14.9, "Al": 5.2}}, "ground_state": {"method": "r²SCAN", "program": "our DFT code", "energy_above_hull_meV_per_atom": 8, "magnetic_order": "none"}, "run_times": {"this_property": ["Our DFT code, r²SCAN single point with Bader charges (8 atoms, 9×9×9 k-mesh): 11 s on 4 vCPUs (AMD EPYC)."]}}